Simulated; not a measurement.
{"formula": "In4Sb3As", "space_group": "P-43m", "property": "vacancy", "of": {"defect": "Sb vacancy", "charge": 0}, "method": {"name": "r²SCAN+rVV10 supercell, relaxed in a fixed cell", "program": "dft", "known_error": "In 25 pure metals the vacancy's energy was 0.3 eV from the measured one on average and up to 1.1 eV off; no alloy or metallic compound was checked, and of magnetic compounds only two oxides, whose O vacancies were 0.3 and 0.9 eV too high."}, "notes": ["It is in a supercell of 48 atoms that repeats every 11.1 Å.", "Its cell was run without spin, so no moment was looked for. The defect shifts the Fermi level of so small a cell, so the energy can lie 0.5 eV above a lone defect's.", "In the compound the chemical potential of Sb is at most its element's, and wherever it is lower, the vacancy costs less by as much.", "The values leave out spin–orbit coupling."], "caution": "The crystal's structure or ground state is in some doubt; see the notes after the results.", "structure": {"cell": {"a": 6.413}, "sites": [["In", "4e", 0.2413, 0.2413, 0.2413], ["Sb", "3c", 0, 0.5, 0.5], ["As", "1a", 0, 0, 0]], "relaxed_in": "r²SCAN+rVV10", "starting_structure": "an ordered model of a disordered alloy, made by putting other elements into a structure from the Materials Project or the Crystallography Open Database and relaxing it with the learned potential PET-OMat"}, "values": {"formation_energy_with_its_atom_put_in_its_element_eV": 2.45, "the_same_with_no_atom_moved_eV": 3.24, "element_as": "rhombohedral Sb (space group R-3m)", "change_of_net_moment_muB": null}, "ground_state": {"method": "r²SCAN+rVV10", "program": "dft", "energy_above_hull_meV_per_atom": 15, "magnetic_order": "none"}, "notes_on_the_results": {"notes": ["Relaxing moves the nearest atoms: 4 In by 0.48 Å inwards on average. The distances that shorten by 0.4 Å or more, to under 3.6 Å, are 2 In–In from 4.54 to 3.16 Å.", "A learned potential (PET-OMat) gave DFT its first guess, and found no other low minimum by pushing the atoms around this vacancy. From the undistorted crystal, DFT reached the same energy.", "The remaining notes are on the crystal's structure and ground state.", "The ground state's bands, in r²SCAN+rVV10, touch or overlap only slightly, and that functional can close a real gap."]}, "run_times": {"this_property": ["The learned potential PET-OMat, relaxations of a supercell with a vacancy (47 atoms, 1 defect position): 45 s on 16 vCPUs (AMD EPYC).", "r²SCAN+rVV10 relaxation in a fixed cell, 3 runs (15 k-points): from 76 s (48 atoms, 6 steps) to 1.8 min (47 atoms, 9 steps) on 16 vCPUs (AMD EPYC), summing to 4.5 min.", "r²SCAN+rVV10 single point, 3 runs: from 31 s (8 atoms, 576 k-points) to 2.1 min (47 atoms, 96 k-points) on 16 vCPUs (AMD EPYC), summing to 3.1 min.", "r²SCAN+rVV10 single point (8 atoms, 90 k-points): 17 s on 4 vCPUs (AMD EPYC).", "Together these used 2.2 vCPU-hours.", "Its runs, timed or not, include those on the perfect crystal, but not any shared ones behind its element's energy."]}}